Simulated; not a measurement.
{"series": "decomposition of an adsorbed fragment, as the reaction changes (crystal: GaN; face: (11-20); cover of the other sites: none; site: two bonded surface atoms; other atom's group: H)", "what_changes": "the reaction", "about": "These values are gathered from the members' own records, and the series may have further members that aren't given here. A pair of members is compared in the methods that have both. The methods disagree on it if two put it in opposite orders, each by more than any stated margin, and it's otherwise too close to tell if one is within that margin. Signs are counted likewise. A percentage is null where the mean size is within the margin. Agreement between methods doesn't show that they're right.", "quantities": [{"quantity": "the barrier from the lowest earlier minimum on the surface to the saddle, in eV", "methods_and_checks": ["Plane-wave PAW DFT on slabs in the DFT code, with no zero-point terms. A learned potential proposed the structures, r²SCAN+rVV10 converged them, and any other method is a single point on those. This sort of step missed our check against measurements. Against a barrier that we estimated from the measured lifetime of SiH₃ on Si(001) and an assumed prefactor, with zero-point terms added and the lowest of our mechanisms, r²SCAN+rVV10 was 0.34 eV too low (36% of its size). On the same structures the error was 0.34 eV (37%) in HSE06-D3(BJ), 0.53 eV (56%) in rev-vdW-DF2, 0.40 eV (43%) in RPBE. RPBE has no dispersion term, so can put a state that dispersion binds, as it does a large adsorbed molecule, far too high. The methods' agreement is therefore also counted without it."], "members": [{"member": "CH₃* → CH₂* + H*, at two bonded surface atoms (Ga–CH₃ and N–H)", "note": "Its own record lists a doubt.", "r²SCAN+rVV10": 2.26, "HSE06-D3(BJ)": 2.29, "rev-vdW-DF2": 2.08, "RPBE": 2.18}, {"member": "NH₂* → NH* + H*, at two bonded surface atoms (Ga–NH₂ and N–H)", "r²SCAN+rVV10": 1.74, "HSE06-D3(BJ)": 1.8, "rev-vdW-DF2": 1.6, "RPBE": 1.71, "ωB97M-V": 1.94}], "agreement": {"margin": 0.03, "all methods but RPBE": {"on_each_member's_sign": {"agree": 2, "disagree": 0}, "on_each_pair's_order": {"agree": 1, "disagree": 0}}, "all methods": {"on_each_member's_sign": {"agree": 2, "disagree": 0}, "on_each_pair's_order": {"agree": 1, "disagree": 0}}, "HSE06-D3(BJ) against r²SCAN+rVV10": {"on_each_member's_sign": {"agree": 2, "disagree": 0}, "on_each_pair's_order": {"agree": 1, "disagree": 0}, "mean_difference": 0.045, "mean_absolute_difference_as_percent_of_the_mean_size": 2.3, "mean_absolute_difference_in_changes_between_members_as_percent_of_their_mean_size": 5.8}, "rev-vdW-DF2 against r²SCAN+rVV10": {"on_each_member's_sign": {"agree": 2, "disagree": 0}, "on_each_pair's_order": {"agree": 1, "disagree": 0}, "mean_difference": -0.16, "mean_absolute_difference_as_percent_of_the_mean_size": 8.0, "mean_absolute_difference_in_changes_between_members_as_percent_of_their_mean_size": 7.7}, "RPBE against r²SCAN+rVV10": {"on_each_member's_sign": {"agree": 2, "disagree": 0}, "on_each_pair's_order": {"agree": 1, "disagree": 0}, "mean_difference": -0.055, "mean_absolute_difference_as_percent_of_the_mean_size": 2.7, "mean_absolute_difference_in_changes_between_members_as_percent_of_their_mean_size": 9.6}}}, {"quantity": "the largest rise on the whole way from the reactants to the products, any desorption included, in eV", "methods_and_checks": ["Plane-wave PAW DFT on slabs in the DFT code, with no zero-point terms. A learned potential proposed the structures, r²SCAN+rVV10 converged them, and any other method is a single point on those. This sort of step missed our check against measurements. Against a barrier that we estimated from the measured lifetime of SiH₃ on Si(001) and an assumed prefactor, with zero-point terms added and the lowest of our mechanisms, r²SCAN+rVV10 was 0.34 eV too low (36% of its size). On the same structures the error was 0.34 eV (37%) in HSE06-D3(BJ), 0.53 eV (56%) in rev-vdW-DF2, 0.40 eV (43%) in RPBE. RPBE has no dispersion term, so can put a state that dispersion binds, as it does a large adsorbed molecule, far too high. The methods' agreement is therefore also counted without it."], "members": [{"member": "CH₃* → CH₂* + H*, at two bonded surface atoms (Ga–CH₃ and N–H)", "note": "Its own record lists a doubt.", "r²SCAN+rVV10": 2.26, "HSE06-D3(BJ)": 2.29, "rev-vdW-DF2": 2.08, "RPBE": 2.18}, {"member": "NH₂* → NH* + H*, at two bonded surface atoms (Ga–NH₂ and N–H)", "r²SCAN+rVV10": 1.74, "HSE06-D3(BJ)": 1.8, "rev-vdW-DF2": 1.6, "RPBE": 1.71, "ωB97M-V": 1.94}], "agreement": {"margin": 0.03, "all methods but RPBE": {"on_each_member's_sign": {"agree": 2, "disagree": 0}, "on_each_pair's_order": {"agree": 1, "disagree": 0}}, "all methods": {"on_each_member's_sign": {"agree": 2, "disagree": 0}, "on_each_pair's_order": {"agree": 1, "disagree": 0}}, "HSE06-D3(BJ) against r²SCAN+rVV10": {"on_each_member's_sign": {"agree": 2, "disagree": 0}, "on_each_pair's_order": {"agree": 1, "disagree": 0}, "mean_difference": 0.045, "mean_absolute_difference_as_percent_of_the_mean_size": 2.3, "mean_absolute_difference_in_changes_between_members_as_percent_of_their_mean_size": 5.8}, "rev-vdW-DF2 against r²SCAN+rVV10": {"on_each_member's_sign": {"agree": 2, "disagree": 0}, "on_each_pair's_order": {"agree": 1, "disagree": 0}, "mean_difference": -0.16, "mean_absolute_difference_as_percent_of_the_mean_size": 8.0, "mean_absolute_difference_in_changes_between_members_as_percent_of_their_mean_size": 7.7}, "RPBE against r²SCAN+rVV10": {"on_each_member's_sign": {"agree": 2, "disagree": 0}, "on_each_pair's_order": {"agree": 1, "disagree": 0}, "mean_difference": -0.055, "mean_absolute_difference_as_percent_of_the_mean_size": 2.7, "mean_absolute_difference_in_changes_between_members_as_percent_of_their_mean_size": 9.6}}}, {"quantity": "the reaction energy, in eV", "methods_and_checks": ["Plane-wave PAW DFT on slabs in the DFT code, with no zero-point terms. A learned potential proposed the structures, r²SCAN+rVV10 converged them, and any other method is a single point on those. This sort of step missed our check against measurements. Against a barrier that we estimated from the measured lifetime of SiH₃ on Si(001) and an assumed prefactor, with zero-point terms added and the lowest of our mechanisms, r²SCAN+rVV10 was 0.34 eV too low (36% of its size). On the same structures the error was 0.34 eV (37%) in HSE06-D3(BJ), 0.53 eV (56%) in rev-vdW-DF2, 0.40 eV (43%) in RPBE. RPBE has no dispersion term, so can put a state that dispersion binds, as it does a large adsorbed molecule, far too high. The methods' agreement is therefore also counted without it."], "members": [{"member": "CH₃* → CH₂* + H*, at two bonded surface atoms (Ga–CH₃ and N–H)", "note": "Its own record lists a doubt.", "r²SCAN+rVV10": 0.45, "HSE06-D3(BJ)": 0.47, "rev-vdW-DF2": 0.33, "RPBE": 0.56}, {"member": "NH₂* → NH* + H*, at two bonded surface atoms (Ga–NH₂ and N–H)", "r²SCAN+rVV10": 1.48, "HSE06-D3(BJ)": 1.56, "rev-vdW-DF2": 1.39, "RPBE": 1.34, "ωB97M-V": 1.56}], "agreement": {"margin": 0.03, "all methods but RPBE": {"on_each_member's_sign": {"agree": 2, "disagree": 0}, "on_each_pair's_order": {"agree": 1, "disagree": 0}}, "all methods": {"on_each_member's_sign": {"agree": 2, "disagree": 0}, "on_each_pair's_order": {"agree": 1, "disagree": 0}}, "HSE06-D3(BJ) against r²SCAN+rVV10": {"on_each_member's_sign": {"agree": 2, "disagree": 0}, "on_each_pair's_order": {"agree": 1, "disagree": 0}, "mean_difference": 0.05, "mean_absolute_difference_as_percent_of_the_mean_size": 5.2, "mean_absolute_difference_in_changes_between_members_as_percent_of_their_mean_size": 5.8}, "rev-vdW-DF2 against r²SCAN+rVV10": {"on_each_member's_sign": {"agree": 2, "disagree": 0}, "on_each_pair's_order": {"agree": 1, "disagree": 0}, "mean_difference": -0.105, "mean_absolute_difference_as_percent_of_the_mean_size": 10.9, "mean_absolute_difference_in_changes_between_members_as_percent_of_their_mean_size": 2.9}, "RPBE against r²SCAN+rVV10": {"on_each_member's_sign": {"agree": 2, "disagree": 0}, "on_each_pair's_order": {"agree": 1, "disagree": 0}, "mean_difference": -0.015, "mean_absolute_difference_as_percent_of_the_mean_size": 13.0, "mean_absolute_difference_in_changes_between_members_as_percent_of_their_mean_size": 24.3}}}]}